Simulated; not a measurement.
{"material": "amorphous SiO₂/largely crystalline HfO₂ with an oxide layer of 75% P and 25% Li", "family": "dipole layers between amorphous silica and largely crystalline hafnia", "design": {"dopant": "Li", "codopant": "P", "share": 75}, "added_cations_1e14_per_cm2": {"Li": 1.81, "P": 5.44}, "method": "Learned potentials made this structure. NEP89 quenched the two films, and PET-MAD relaxed them, and then, with every mass set to 25 u, melted the middle of the stack at 5000 K, held it at 3200 K for 4.5 ps, cooled it to 1400 K in 9 ps and then to 100 K, and relaxed it. r²SCAN at 500 eV (PAW, Γ point, dipole correction) then relaxed it for up to 12 steps, towards 0.12 eV/Å. Atoms tagged 0 stayed where the potentials put them, and those tagged 2 moved as one body. The undoped stacks' and crystalline oxides' values were calculated beforehand in the DFT code, with the same PAW files. A threshold shift is the vacuum step of a blank, which is the same stack with a layer of HfO₂, less this stack's. In trials with P alone, no chain of bonds joined the silica to the hafnia in 3 of 16 cells. The shift of such a cell is that of two separate faces with the oxide between them, and not of a bonded gate stack.", "check_against_measurements": "This method missed its check: for six elements, differences between mean shifts were 0.32 V off, where 0.25 was allowed and predicting no change gives 0.44. That supports a large change's direction, and not its size. The other quantities are unchecked. No measured shift was compared for Li. No measured shift was compared for P.", "limits": "There is no silicon channel, gate metal or fixed charge, and the layer was put at the interface by hand. The potentials have no explicit long-range electrostatics. PET-MAD's energies favour large dipoles more than r²SCAN's do, so it probably exaggerates differences between layers. The slab's free faces can set its gap. The melt's height is fixed by an assumed volume for each oxide, which the added thickness mostly repeats.", "note": "This is one small glass. Its step scatters from glass to glass by 0.6 to 1.2 V, depending on the layer, so only the mean of many is a prediction. A state's shares are as the DFT code divides it among the atoms, and another division would give other shares.", "zero_of_the_shifts": "The blank only adds HfO₂ to HfO₂, which should shift nothing, yet its vacuum step lies 0.26 ± 0.05 V from that of the stack with no layer, for an unknown cause. So the zero of these shifts is unsure by about that much, and those from the blank were mostly more negative than the measured ones.", "threshold_shift_of_all_cells_V": {"mean": -0.681, "standard_error": 0.123, "cells": 127, "mean_from_the_stack_with_no_layer": -0.417}, "r2SCAN": {"vacuum_step_hafnia_less_silica_eV": -1.396, "slab_gap_eV": 4.312, "highest_filled_state_shares": {"O": 0.95, "Si": 0.0, "Hf": 0.05, "P": 0.0, "Li": 0.0}, "lowest_empty_state_shares": {"O": 0.39, "Si": 0.0, "Hf": 0.61, "P": 0.0, "Li": 0.0}, "threshold_shift_V": 0.013, "largest_force_left_eV_per_angstrom": 0.103, "dopants": {"Li": {"effective_coordination_number": 2.93, "oxygen_bond_angstrom": 1.96, "share_of_its_oxygens_on_Si": 0.0, "share_of_its_oxygens_on_Hf": 0.43}, "P": {"effective_coordination_number": 3.85, "oxygen_bond_angstrom": 1.535, "share_of_its_oxygens_on_Si": 0.19, "share_of_its_oxygens_on_Hf": 0.43}}, "Si_O_Si_bridges": 45, "oxygens_on_one_Si": 6, "O_O_bonds": 0}, "structure_from_the_learned_potentials": {"cell_angstrom": [10.5, 10.5, 30.0], "elements": "O O O O O O O O Si O Si O O O Si O Si O O Si O Si O O Si Si Si O O O Si O O O Si O Si O O O Si O O O O O O O O Si Si Si Si O Si O O O O Si O O Si O Si O Si O O O Si Si Hf O O Hf Hf O O O O Hf O O O O O Hf O Hf O O O O Hf O O Hf O Hf O Hf O O O O O O Hf O O O O Hf Hf Hf O Hf O O Hf O O O Hf O Hf O O O Hf Hf O O Hf O Hf O O O Hf O Hf O O O O O P O O O O O O Li Li P P P O P P O O O O O", "tags": "001010101101101100101000000111100101010101101000101000101111001110101011212122221212212111121121211212122211222212112122112122122122112111121211111111111111111111111111", "positions_angstrom": [[5.346, 7.885, 5.683], [6.791, 5.822, 6.084], [6.573, 8.818, 9.742], [0.037, 2.566, 6.899], [6.116, 5.913, 12.35], [3.437, 4.273, 8.318], [8.643, 5.142, 12.337], [1.665, 0.792, 5.931], [3.824, 8.621, 11.548], [6.77, 0.875, 10.657], [1.586, 2.216, 6.693], [7.246, 5.029, 10.078], [0.592, 9.084, 10.872], [2.336, 8.826, 7.43], [7.369, 10.276, 9.588], [1.676, 3.312, 10.101], [7.77, 0.373, 6.532], [4.191, 5.452, 6.06], [6.807, 3.3, 11.946], [1.474, 7.513, 7.906], [5.012, 1.561, 12.477], [8.383, 5.905, 6.353], [7.542, 0.557, 8.127], [5.347, 9.317, 7.88], [9.937, 8.491, 6.143], [5.214, 8.133, 8.994], [2.143, 9.734, 6.068], [0.32, 3.711, 12.199], [7.555, 8.024, 12.25], [4.09, 8.003, 10.081], [10.011, 10.235, 11.141], [5.153, 6.782, 8.079], [8.458, 3.424, 8.219], [2.38, 1.906, 12.188], [2.932, 2.97, 9.133], [3.626, 10.21, 11.376], [5.375, 6.476, 6.482], [7.81, 9.548, 14.809], [8.534, 5.994, 7.978], [2.496, 7.836, 11.988], [9.028, 3.075, 6.721], [0.042, 0.654, 17.095], [9.836, 4.82, 10.011], [8.937, 9.77, 6.233], [0.38, 6.438, 11.75], [9.098, 7.178, 5.607], [3.725, 9.862, 5.627], [1.899, 6.135, 7.126], [8.904, 10.033, 10.008], [8.52, 4.809, 9.089], [7.559, 8.064, 15.361], [2.922, 4.879, 6.887], [5.168, 9.394, 6.251], [10.449, 7.977, 7.598], [8.564, 0.059, 13.805], [0.84, 8.941, 5.364], [8.871, 7.116, 15.472], [0.124, 1.254, 11.061], [9.431, 9.952, 12.614], [1.088, 2.523, 11.403], [6.382, 10.398, 5.818], [2.355, 1.893, 8.08], [1.214, 7.607, 11.007], [3.973, 2.143, 10.098], [6.565, 1.704, 12.044], [8.192, 1.866, 6.024], [3.745, 1.33, 11.52], [2.261, 3.598, 6.095], [1.584, 7.168, 9.484], [8.988, 4.465, 5.869], [10.086, 5.042, 11.606], [7.189, 4.836, 11.694], [3.938, 2.444, 24.211], [9.253, 4.366, 17.343], [2.649, 4.198, 24.581], [5.723, 7.685, 18.596], [1.272, 4.196, 23.111], [0.15, 9.447, 22.814], [7.93, 5.94, 22.62], [7.924, 9.442, 22.62], [1.439, 6.026, 18.984], [3.934, 9.444, 24.211], [4.942, 6.462, 17.109], [5.403, 5.946, 22.813], [5.089, 7.695, 24.632], [6.745, 4.321, 20.99], [2.676, 9.445, 22.628], [5.545, 4.48, 19.366], [2.412, 7.799, 16.554], [8.33, 6.058, 17.064], [2.616, 2.183, 16.109], [7.894, 7.693, 24.572], [6.834, 0.747, 20.959], [3.854, 3.94, 20.176], [1.272, 7.698, 23.113], [9.351, 7.725, 20.963], [2.644, 0.695, 24.582], [0.214, 0.571, 19.195], [9.61, 9.346, 19.062], [3.94, 5.944, 24.209], [1.346, 0.833, 20.889], [6.523, 4.196, 23.106], [4.25, 1.116, 20.366], [10.335, 7.697, 24.636], [5.09, 4.195, 24.633], [2.646, 7.698, 24.584], [6.841, 5.042, 16.129], [1.477, 4.111, 20.87], [9.183, 9.444, 24.203], [2.68, 5.948, 22.627], [0.152, 2.447, 22.815], [5.399, 9.447, 22.816], [6.832, 2.601, 19.042], [9.185, 2.446, 24.204], [5.746, 0.863, 19.214], [0.014, 4.442, 18.893], [5.086, 0.696, 24.635], [2.706, 2.274, 20.574], [7.893, 0.698, 24.568], [10.333, 0.696, 24.632], [0.351, 7.748, 19.534], [6.756, 7.711, 20.761], [7.896, 4.198, 24.581], [1.643, 7.522, 21.007], [6.516, 0.697, 23.103], [7.927, 2.454, 22.62], [8.104, 9.446, 20.517], [0.155, 5.948, 22.82], [10.337, 4.194, 24.634], [2.249, 1.458, 18.53], [1.27, 0.696, 23.111], [9.184, 5.944, 24.206], [9.227, 4.382, 20.526], [9.235, 0.678, 20.658], [6.519, 7.696, 23.102], [4.54, 6.343, 19.737], [2.725, 5.792, 20.511], [6.629, 9.571, 18.994], [4.544, 1.283, 17.51], [2.678, 2.443, 22.629], [8.148, 6.116, 20.57], [5.4, 2.447, 22.815], [8.311, 2.501, 20.528], [6.99, 5.931, 18.79], [9.762, 0.732, 14.704], [7.513, 1.132, 13.224], [4.466, 5.011, 15.143], [5.1, 4.014, 17.438], [1.508, 3.402, 16.14], [1.824, 4.484, 15.213], [1.608, 9.163, 18.565], [8.368, 1.802, 16.462], [1.467, 3.743, 17.613], [6.39, 7.379, 14.402], [0.17, 2.71, 15.681], [7.511, 3.248, 17.042], [2.863, 6.089, 15.491], [2.708, 8.889, 17.494], [6.365, 7.409, 12.829], [9.753, 1.451, 16.08], [5.012, 8.179, 12.566], [5.284, 5.148, 16.36], [3.064, 1.217, 17.254], [9.468, 6.408, 18.811], [7.056, 7.93, 16.926], [2.738, 10.297, 16.673], [9.975, 2.452, 19.172], [4.066, 8.863, 18.232]]}, "structure_after_r2SCAN": {"cell_angstrom": [10.5, 10.5, 30.0], "elements": "O O O O O O O O Si O Si O O O Si O Si O O Si O Si O O Si Si Si O O O Si O O O Si O Si O O O Si O O O O O O O O Si Si Si Si O Si O O O O Si O O Si O Si O Si O O O Si Si Hf O O Hf Hf O O O O Hf O O O O O Hf O Hf O O O O Hf O O Hf O Hf O Hf O O O O O O Hf O O O O Hf Hf Hf O Hf O O Hf O O O Hf O Hf O O O Hf Hf O O Hf O Hf O O O Hf O Hf O O O O O P O O O O O O Li Li P P P O P P O O O O O", "tags": "001010101101101100101000000111100101010101101000101000101111001110101011212122221212212111121121211212122211222212112122112122122122112111121211111111111111111111111111", "positions_angstrom": [[5.346, 7.885, 5.683], [6.791, 5.822, 6.084], [6.562, 8.837, 9.748], [0.037, 2.566, 6.899], [6.15, 5.98, 12.387], [3.437, 4.273, 8.318], [8.649, 5.142, 12.337], [1.665, 0.792, 5.931], [3.824, 8.642, 11.541], [6.742, 0.925, 10.624], [1.586, 2.216, 6.693], [7.255, 5.082, 10.076], [0.588, 9.105, 10.877], [2.336, 8.826, 7.43], [7.357, 10.294, 9.592], [1.678, 3.326, 10.09], [7.77, 0.373, 6.532], [4.191, 5.452, 6.06], [6.734, 3.37, 11.902], [1.474, 7.513, 7.906], [5.008, 1.574, 12.482], [8.383, 5.905, 6.353], [7.542, 0.557, 8.127], [5.347, 9.317, 7.88], [9.937, 8.491, 6.143], [5.214, 8.133, 8.994], [2.143, 9.734, 6.068], [0.339, 3.732, 12.194], [7.566, 8.092, 12.217], [4.096, 8.003, 10.084], [10.019, 10.27, 11.142], [5.153, 6.782, 8.079], [8.458, 3.424, 8.219], [2.379, 1.919, 12.179], [2.932, 2.97, 9.133], [3.626, 10.226, 11.357], [5.375, 6.476, 6.482], [7.825, 9.727, 14.798], [8.534, 5.994, 7.978], [2.495, 7.86, 11.99], [9.028, 3.075, 6.721], [-0.061, 0.922, 17.078], [9.835, 4.813, 10.012], [8.937, 9.77, 6.233], [0.376, 6.456, 11.74], [9.098, 7.178, 5.607], [3.725, 9.862, 5.627], [1.899, 6.135, 7.126], [8.886, 10.063, 10.038], [8.52, 4.809, 9.089], [7.549, 8.258, 15.363], [2.922, 4.879, 6.887], [5.168, 9.394, 6.251], [10.449, 7.977, 7.598], [8.596, 0.205, 13.777], [0.84, 8.941, 5.364], [8.837, 7.282, 15.492], [0.128, 1.285, 11.029], [9.471, 10.029, 12.634], [1.095, 2.543, 11.389], [6.382, 10.398, 5.818], [2.355, 1.893, 8.08], [1.211, 7.63, 11.008], [3.976, 2.152, 10.096], [6.544, 1.769, 12.001], [8.192, 1.866, 6.024], [3.744, 1.344, 11.515], [2.261, 3.598, 6.095], [1.586, 7.191, 9.488], [8.988, 4.465, 5.869], [10.091, 5.054, 11.601], [7.187, 4.894, 11.69], [3.805, 2.703, 24.178], [9.119, 4.561, 17.363], [2.516, 4.456, 24.548], [5.588, 7.949, 18.55], [1.14, 4.455, 23.078], [0.017, 9.705, 22.781], [7.797, 6.198, 22.587], [7.792, 9.7, 22.586], [1.318, 6.29, 18.949], [3.802, 9.703, 24.178], [4.866, 6.808, 17.014], [5.27, 6.204, 22.78], [4.956, 7.953, 24.599], [6.599, 4.56, 20.954], [2.544, 9.703, 22.595], [5.395, 4.727, 19.329], [2.317, 8.081, 16.471], [8.21, 6.246, 17.061], [2.512, 2.471, 16.085], [7.762, 7.952, 24.539], [6.694, 1.014, 20.922], [3.725, 4.216, 20.194], [1.139, 7.956, 23.08], [9.22, 7.98, 20.928], [2.511, 0.953, 24.549], [0.08, 0.837, 19.185], [9.481, 9.616, 19.051], [3.807, 6.203, 24.176], [1.223, 1.096, 20.86], [6.391, 4.455, 23.073], [4.124, 1.408, 20.323], [10.202, 7.956, 24.603], [4.958, 4.454, 24.6], [2.514, 7.956, 24.551], [6.694, 5.246, 16.141], [1.328, 4.378, 20.82], [9.05, 9.703, 24.17], [2.547, 6.207, 22.594], [0.02, 2.706, 22.782], [5.266, 9.706, 22.783], [6.673, 2.851, 18.98], [9.052, 2.704, 24.171], [5.612, 1.109, 19.182], [-0.11, 4.69, 18.904], [4.953, 0.955, 24.602], [2.576, 2.544, 20.548], [7.76, 0.956, 24.535], [10.2, 0.954, 24.599], [0.219, 8.003, 19.492], [6.623, 7.957, 20.763], [7.763, 4.457, 24.548], [1.497, 7.781, 20.971], [6.383, 0.955, 23.07], [7.794, 2.712, 22.587], [7.979, 9.706, 20.49], [0.023, 6.206, 22.786], [10.205, 4.453, 24.601], [2.126, 1.715, 18.5], [1.137, 0.955, 23.078], [9.052, 6.202, 24.173], [9.082, 4.636, 20.517], [9.096, 0.941, 20.649], [6.386, 7.955, 23.069], [4.395, 6.595, 19.666], [2.594, 6.059, 20.471], [6.5, 9.819, 18.978], [4.425, 1.554, 17.485], [2.545, 2.701, 22.596], [8.01, 6.376, 20.545], [5.268, 2.706, 22.782], [8.158, 2.76, 20.493], [6.838, 6.183, 18.774], [9.769, 0.94, 14.662], [7.548, 1.253, 13.157], [4.354, 5.35, 15.069], [4.829, 4.363, 17.409], [1.391, 3.675, 16.127], [1.692, 4.771, 15.212], [1.474, 9.406, 18.49], [8.27, 2.019, 16.334], [1.331, 3.987, 17.603], [6.41, 7.532, 14.394], [0.071, 2.967, 15.641], [7.401, 3.45, 16.945], [2.726, 6.394, 15.348], [2.587, 9.161, 17.428], [6.387, 7.489, 12.827], [9.677, 1.689, 16.022], [5.018, 8.218, 12.554], [5.136, 5.452, 16.313], [2.944, 1.488, 17.223], [9.334, 6.646, 18.794], [7.02, 8.176, 16.918], [2.617, 10.576, 16.619], [9.831, 2.705, 19.167], [3.937, 9.148, 18.181]]}, "run_times": ["melt and quench of 2 cells with the learned potential PET-MAD, 64 runs (168 atoms): 2,181 to 4,657 s each on 4 vCPUs (AMD EPYC, Intel Xeon).", "r²SCAN relaxation, 128 runs (168 atoms): 106 to 568 s each on 16 vCPUs (AMD EPYC, Intel Xeon).", "HSE06 single point, 4 runs (168 atoms): 390 to 736 s each on 16 vCPUs (AMD EPYC, Intel Xeon)."]}